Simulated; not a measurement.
{"formula": "NpH2Br6", "space_group": "Pnnm", "property": "orbital make-up of the electronic states", "method": {"name": "r²SCAN+rVV10, with Löwdin's projections of the states", "program": "our DFT code", "known_error": "In our tests on 61 crystals, our DFT code and VASP agreed within 0.05 eV on a centre and 1 point on a share nine times in ten, but another choice of orbitals often changes a share by 10 to 60% of itself, and typically moves a centre by 0.1 eV, or by 0.3 for an early metal's d and 0.7 for a metal's p."}, "notes": ["Our DFT code projects the states on free atoms' orbitals, made orthogonal by Löwdin's method, and our own script averages over energy, so counts and shares are approximate.", "A shell's centre is the mean energy of the middle 80% of its filled states, over all its element's atoms, and its marks are the means around their 10% and 90% points. Its count includes its share of the bonds, so a formally empty shell has one too.", "Energies are from the valence-band top, and states are counted down to −12 eV, or −17 for Np 6d and Br 4p. A shell may have gaps between its marks, so its centre is a mean and needn't be a level. Weight in a distant band can pull a mark far out, and the centre too.", "In reality the 5f states of Np are much changed by spin–orbit coupling and by correlation, which are left out, so their figures are only a rough guide.", "The shares of the highest filled and the lowest empty state are means over any states that are degenerate with them. Those within 0.3 eV can differ, since a flatter band nearby can outweigh that state.", "The rest of the states lies in shells that aren't named, such as most elements' outer s, or in no orbital, as between the atoms. Most metals' empty p shells aren't projected on, so their neighbours' counts and shares take in part of that weight.", "The d shell of Np is wide enough to take in part of the neighbours' states, so its weight in the filled states can be too high.", "These states are calculated without spin–orbit coupling, which would split Br 4p.", "The remaining notes are on the crystal's structure and ground state.", "A partly filled 5f shell has several states in r²SCAN, and a calculation can end in one that is up to 0.1 eV per atom above the lowest, with another gap and another ranking of the magnetic orders.", "The ground state's moments on neptunium are the spins alone, without the orbital moments that spin–orbit coupling brings. The real moments on neptunium, and their order, may be quite different, or they may vanish.", "r²SCAN puts the filled 5f levels of neptunium too high and the empty ones too low, so the real gap may be much wider than r²SCAN's, as it was by 1.5 to 2 eV in our tests of three dioxides.", "With spin–orbit coupling a gap in r²SCAN+rVV10 is usually too narrow, so it needn't be nearer the real one than the gap without.", "r²SCAN+rVV10 can choose the wrong magnetic order, or give one to a crystal that really has none."], "caution": "The crystal's structure or ground state is in some doubt; see the notes after the results.", "structure": {"cell": {"a": 6.137, "b": 6.804, "c": 12.068}, "sites": [["Np", "2a", 0, 0, 0], ["H", "4f", 0, 0.5, 0.3387], ["Br", "4g", 0.2337, 0.3278, 0], ["Br", "8h", 0.2204, 0.3459, 0.3332]], "relaxed_in": "r²SCAN+rVV10", "starting_structure": "a calculated one from the Alexandria database"}, "values": {"filled_shells": {"Np 6d": {"electrons_per_atom": 2.2, "centre_eV": null, "lower_mark_eV": null, "upper_mark_eV": -1.3}, "Np 5f": {"electrons_per_atom": 3.9, "centre_eV": -0.74, "lower_mark_eV": -1.7, "upper_mark_eV": -0.1}, "H 1s": {"electrons_per_atom": 0.6, "centre_eV": -5.59, "lower_mark_eV": -5.8, "upper_mark_eV": -5.1}, "Br 4p": {"electrons_per_atom": 5.2, "centre_eV": -1.89, "lower_mark_eV": -4.0, "upper_mark_eV": -0.8}}, "shares_within_0.3_eV_of_the_valence_band_top_percent": {"Np 5f": 62, "Br 4p": 37, "the rest": 1}, "shares_within_0.3_eV_of_the_conduction_band_bottom_percent": {"Np 5f": 86, "Br 4p": 13, "the rest": 1}, "shares_of_the_highest_filled_state_percent": {"Np 5f": 53, "Br 4p": 47, "the rest": 1}, "shares_of_the_lowest_empty_state_percent": {"Np 5f": 82, "Br 4p": 16, "the rest": 2}}, "ground_state": {"method": "r²SCAN+rVV10", "program": "our DFT code", "energy_above_hull_meV_per_atom": 29, "magnetic_order": "antiferromagnetic"}, "notes_on_the_results": {"notes": ["Part of Np 6d lies far down, among the s bands, which pull its lower mark down to −14.2 eV, and can pull its centre too, which comes out at −4.04 eV, so neither is given as a value.", "The remaining notes are on the crystal's structure and ground state.", "The crystal's relaxation began in space group P2_1/c with 18 atoms in the primitive cell, and ended within 0.03 Å of the higher symmetry of space group Pnnm.", "Started from a learned potential's guess instead, DFT relaxes the crystal into another form, with space group P2_1/c and 28.07 Å³ per atom, which is 5 meV per atom lower.", "In its magnetic order, a distortion shifts atoms by up to 0.08 Å, which is averaged out in the structure that is given."]}, "run_times": {"this_property": ["Our DFT code, r²SCAN+rVV10 single point with density of states (36 atoms, 36 k-points, 200-point k-mesh for the density of states, spin-polarised): 25 min on 16 vCPUs (Intel Xeon)."]}}